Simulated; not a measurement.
{"series": "Ions by the loss of X from W(O)X, in the gas", "what_changes": "the ligand X", "about": "These values are gathered from the members' own records, and the series may have further members that aren't given here. A pair of members is compared in the methods that have both. The methods disagree on it if two put it in opposite orders, each by more than any stated margin, and it's otherwise too close to tell if one is within that margin. Signs are counted likewise. A percentage is null where the mean size is within the margin. Agreement between methods doesn't show that they're right.", "quantities": [{"quantity": "the threshold at 0 K of dissociative attachment, with the electron on what is lost, in eV", "methods_and_checks": ["A threshold is the least energy that an electron has to bring for the parts at rest, with no barrier or resonance calculated, and a negative one means that the step gives out energy. Single points in PySCF, in a triple-zeta basis with diffuse functions (quadruple zeta for CCSD(T)), on ωB97X-D3(BJ) structures, with a shared spin–orbit shift and, unless the value is vertical, zero-point energy. A member may never have been made. Each ion has the lowest form that any start reached. Other isomers weren't searched for, and may lie lower. Thresholds of attachment aren't checked against measurements."], "members": [{"member": "e⁻ + W(O)H → WO + H⁻ (X = H)", "note": "The methods disagree on the spin of WO: the singlet is lower in r²SCAN-D4, by up to 0.03 eV. The relaxed WO is taken as the triplet in every method.", "ωB97M-V": 1.9, "PBE0-D3(BJ)": 2.28, "r²SCAN-D4": 2.41, "B2GP-PLYP-D3(BJ)": 2.08, "CCSD(T)": 1.85}, {"member": "e⁻ + W(O)Me → WO + CH3⁻ (X = Me)", "note": "The methods disagree on the spin of WO: the singlet is lower in r²SCAN-D4, by up to 0.03 eV. The relaxed WO is taken as the triplet in every method.", "ωB97M-V": 2.61, "PBE0-D3(BJ)": 2.99, "r²SCAN-D4": 3.13, "B2GP-PLYP-D3(BJ)": 2.68, "CCSD(T)": 2.48}, {"member": "e⁻ + WOF → WO + F⁻ (X = F)", "note": "The methods disagree on the spin of WO: the singlet is lower in r²SCAN-D4, by up to 0.03 eV. The relaxed WO is taken as the triplet in every method.", "ωB97M-V": 2.44, "PBE0-D3(BJ)": 2.76, "r²SCAN-D4": 3.04, "B2GP-PLYP-D3(BJ)": 2.44, "CCSD(T)": 2.39}, {"member": "e⁻ + WOCl → WO + Cl⁻ (X = Cl)", "note": "The methods disagree on the spin of WO: the singlet is lower in r²SCAN-D4, by up to 0.03 eV. The relaxed WO is taken as the triplet in every method.", "ωB97M-V": 0.84, "PBE0-D3(BJ)": 1.2, "r²SCAN-D4": 1.4, "B2GP-PLYP-D3(BJ)": 0.96, "CCSD(T)": 0.84}, {"member": "e⁻ + WOBr → WO + Br⁻ (X = Br)", "note": "The methods disagree on the spin of WO: the singlet is lower in r²SCAN-D4, by up to 0.03 eV. The relaxed WO is taken as the triplet in every method.", "ωB97M-V": 0.47, "PBE0-D3(BJ)": 0.83, "r²SCAN-D4": 1.03, "B2GP-PLYP-D3(BJ)": 0.64, "CCSD(T)": 0.46}, {"member": "e⁻ + WOI → WO + I⁻ (X = I)", "note": "The methods disagree on the spin of WO: the singlet is lower in r²SCAN-D4, by up to 0.03 eV. The relaxed WO is taken as the triplet in every method.", "ωB97M-V": 0.01, "PBE0-D3(BJ)": 0.39, "r²SCAN-D4": 0.57, "B2GP-PLYP-D3(BJ)": 0.27, "CCSD(T)": 0.02}, {"member": "e⁻ + WO(NH2) → WO + NH2⁻ (X = NH2, amido)", "note": "The methods disagree on the spin of WO: the singlet is lower in r²SCAN-D4, by up to 0.03 eV. The relaxed WO is taken as the triplet in every method.", "ωB97M-V": 3.17, "PBE0-D3(BJ)": 3.55, "r²SCAN-D4": 3.72, "B2GP-PLYP-D3(BJ)": 3.23, "CCSD(T)": 3.04}, {"member": "e⁻ + WO(NMe2) → WO + NMe2⁻ (X = NMe2, dimethylamido)", "note": "The methods disagree on the spin of WO: the singlet is lower in r²SCAN-D4, by up to 0.03 eV. The relaxed WO is taken as the triplet in every method.", "ωB97M-V": 2.96, "PBE0-D3(BJ)": 3.31, "r²SCAN-D4": 3.47, "B2GP-PLYP-D3(BJ)": 3.13, "CCSD(T)": 2.93}, {"member": "e⁻ + WO(OH) → WO + OH⁻ (X = OH, hydroxo)", "note": "The methods disagree on the spin of WO: the singlet is lower in r²SCAN-D4, by up to 0.03 eV. The relaxed WO is taken as the triplet in every method.", "ωB97M-V": 3.07, "PBE0-D3(BJ)": 3.41, "r²SCAN-D4": 3.63, "B2GP-PLYP-D3(BJ)": 3.08, "CCSD(T)": 2.95}, {"member": "e⁻ + WO(OMe) → WO + OCH3⁻ (X = OMe, methoxo)", "note": "The methods disagree on the spin of WO: the singlet is lower in r²SCAN-D4, by up to 0.03 eV. The relaxed WO is taken as the triplet in every method.", "ωB97M-V": 2.82, "PBE0-D3(BJ)": 3.12, "r²SCAN-D4": 3.33, "B2GP-PLYP-D3(BJ)": 2.94, "CCSD(T)": 2.79}], "agreement": {"margin": 0.05, "all methods": {"on_each_member's_sign": {"agree": 9, "disagree": 0, "too_close_to_tell": 1}, "on_each_pair's_order": {"agree": 44, "disagree": 0, "too_close_to_tell": 1}}, "PBE0-D3(BJ) against ωB97M-V": {"on_each_member's_sign": {"agree": 9, "disagree": 0, "too_close_to_tell": 1}, "on_each_pair's_order": {"agree": 45, "disagree": 0}, "mean_difference": 0.355, "mean_absolute_difference_as_percent_of_the_mean_size": 17.5, "mean_absolute_difference_in_changes_between_members_as_percent_of_their_mean_size": 2.4}, "r²SCAN-D4 against ωB97M-V": {"on_each_member's_sign": {"agree": 9, "disagree": 0, "too_close_to_tell": 1}, "on_each_pair's_order": {"agree": 45, "disagree": 0}, "mean_difference": 0.544, "mean_absolute_difference_as_percent_of_the_mean_size": 26.8, "mean_absolute_difference_in_changes_between_members_as_percent_of_their_mean_size": 2.6}, "B2GP-PLYP-D3(BJ) against ωB97M-V": {"on_each_member's_sign": {"agree": 9, "disagree": 0, "too_close_to_tell": 1}, "on_each_pair's_order": {"agree": 44, "disagree": 0, "too_close_to_tell": 1}, "mean_difference": 0.116, "mean_absolute_difference_as_percent_of_the_mean_size": 5.7, "mean_absolute_difference_in_changes_between_members_as_percent_of_their_mean_size": 7.3}, "CCSD(T) against ωB97M-V": {"on_each_member's_sign": {"agree": 9, "disagree": 0, "too_close_to_tell": 1}, "on_each_pair's_order": {"agree": 44, "disagree": 0, "too_close_to_tell": 1}, "mean_difference": -0.054, "mean_absolute_difference_as_percent_of_the_mean_size": 2.8, "mean_absolute_difference_in_changes_between_members_as_percent_of_their_mean_size": 4.7}}}, {"quantity": "the threshold at 0 K of dissociative ionisation, in eV", "methods_and_checks": ["A threshold is the least energy that an electron has to bring for the parts at rest, with no barrier or resonance calculated, and a negative one means that the step gives out energy. Single points in PySCF, in a triple-zeta basis with diffuse functions (quadruple zeta for CCSD(T)), on ωB97X-D3(BJ) structures, with a shared spin–orbit shift and, unless the value is vertical, zero-point energy. A member may never have been made. Each ion has the lowest form that any start reached. Other isomers weren't searched for, and may lie lower. The check that follows covers only the members that are marked as within it. On 16 measured thresholds of dissociative ionisation (of halomethanes, three hydrides and three carbonyls), ωB97M-V is off by a mean of 0.25 eV (2.1%), which passes the limit of 3% that was set beforehand, as do its trends."], "members": [{"member": "e⁻ + W(O)H → WO⁺ + H + 2 e⁻ (X = H)", "ωB97M-V": 10.74, "PBE0-D3(BJ)": 10.6, "r²SCAN-D4": 10.68, "B2GP-PLYP-D3(BJ)": 10.47, "CCSD(T)": 10.54}, {"member": "e⁻ + W(O)Me → WO⁺ + CH3 + 2 e⁻ (X = Me)", "ωB97M-V": 10.74, "PBE0-D3(BJ)": 10.66, "r²SCAN-D4": 10.58, "B2GP-PLYP-D3(BJ)": 10.51, "CCSD(T)": 10.49}, {"member": "e⁻ + WOF → WO⁺ + F + 2 e⁻ (X = F)", "ωB97M-V": 13.84, "PBE0-D3(BJ)": 13.72, "r²SCAN-D4": 13.91, "B2GP-PLYP-D3(BJ)": 13.68, "CCSD(T)": 13.69}, {"member": "e⁻ + WOCl → WO⁺ + Cl + 2 e⁻ (X = Cl)", "ωB97M-V": 12.5, "PBE0-D3(BJ)": 12.45, "r²SCAN-D4": 12.55, "B2GP-PLYP-D3(BJ)": 12.35, "CCSD(T)": 12.32}, {"member": "e⁻ + WOBr → WO⁺ + Br + 2 e⁻ (X = Br)", "ωB97M-V": 11.78, "PBE0-D3(BJ)": 11.84, "r²SCAN-D4": 11.94, "B2GP-PLYP-D3(BJ)": 11.76, "CCSD(T)": 11.68}, {"member": "e⁻ + WOI → WO⁺ + I + 2 e⁻ (X = I)", "ωB97M-V": 11.0, "PBE0-D3(BJ)": 11.1, "r²SCAN-D4": 11.15, "B2GP-PLYP-D3(BJ)": 11.06, "CCSD(T)": 10.92}, {"member": "e⁻ + WO(NH2) → WO⁺ + NH2 + 2 e⁻ (X = NH2, amido)", "ωB97M-V": 11.91, "PBE0-D3(BJ)": 11.83, "r²SCAN-D4": 11.84, "B2GP-PLYP-D3(BJ)": 11.75, "CCSD(T)": 11.73}, {"member": "e⁻ + WO(NMe2) → WO⁺ + NMe2 + 2 e⁻ (X = NMe2, dimethylamido)", "ωB97M-V": 11.49, "PBE0-D3(BJ)": 11.45, "r²SCAN-D4": 11.45, "B2GP-PLYP-D3(BJ)": 11.48, "CCSD(T)": 11.41}, {"member": "e⁻ + WO(OH) → WO⁺ + OH + 2 e⁻ (X = OH, hydroxo)", "ωB97M-V": 12.84, "PBE0-D3(BJ)": 12.73, "r²SCAN-D4": 12.83, "B2GP-PLYP-D3(BJ)": 12.7, "CCSD(T)": 12.69}, {"member": "e⁻ + WO(OMe) → WO⁺ + OCH3 + 2 e⁻ (X = OMe, methoxo)", "ωB97M-V": 12.35, "PBE0-D3(BJ)": 12.24, "r²SCAN-D4": 12.3, "B2GP-PLYP-D3(BJ)": 12.32, "CCSD(T)": 12.29}], "agreement": {"margin": 0.05, "all methods": {"on_each_member's_sign": {"agree": 10, "disagree": 0}, "on_each_pair's_order": {"agree": 42, "disagree": 2, "too_close_to_tell": 1}}, "PBE0-D3(BJ) against ωB97M-V": {"on_each_member's_sign": {"agree": 10, "disagree": 0}, "on_each_pair's_order": {"agree": 43, "disagree": 0, "too_close_to_tell": 2}, "mean_difference": -0.057, "mean_absolute_difference_as_percent_of_the_mean_size": 0.7, "mean_absolute_difference_in_changes_between_members_as_percent_of_their_mean_size": 7.5}, "r²SCAN-D4 against ωB97M-V": {"on_each_member's_sign": {"agree": 10, "disagree": 0}, "on_each_pair's_order": {"agree": 43, "disagree": 1, "too_close_to_tell": 1}, "mean_difference": 0.004, "mean_absolute_difference_as_percent_of_the_mean_size": 0.7, "mean_absolute_difference_in_changes_between_members_as_percent_of_their_mean_size": 10.2}, "B2GP-PLYP-D3(BJ) against ωB97M-V": {"on_each_member's_sign": {"agree": 10, "disagree": 0}, "on_each_pair's_order": {"agree": 42, "disagree": 0, "too_close_to_tell": 3}, "mean_difference": -0.111, "mean_absolute_difference_as_percent_of_the_mean_size": 1.0, "mean_absolute_difference_in_changes_between_members_as_percent_of_their_mean_size": 10.6}, "CCSD(T) against ωB97M-V": {"on_each_member's_sign": {"agree": 10, "disagree": 0}, "on_each_pair's_order": {"agree": 42, "disagree": 0, "too_close_to_tell": 3}, "mean_difference": -0.143, "mean_absolute_difference_as_percent_of_the_mean_size": 1.2, "mean_absolute_difference_in_changes_between_members_as_percent_of_their_mean_size": 6.2}}}, {"quantity": "the threshold at 0 K of dissociative attachment, with the electron on what remains, in eV", "methods_and_checks": ["A threshold is the least energy that an electron has to bring for the parts at rest, with no barrier or resonance calculated, and a negative one means that the step gives out energy. Single points in PySCF, in a triple-zeta basis with diffuse functions (quadruple zeta for CCSD(T)), on ωB97X-D3(BJ) structures, with a shared spin–orbit shift and, unless the value is vertical, zero-point energy. A member may never have been made. Each ion has the lowest form that any start reached. Other isomers weren't searched for, and may lie lower. Thresholds of attachment aren't checked against measurements."], "members": [{"member": "e⁻ + W(O)H → WO⁻ + H (X = H)", "ωB97M-V": 1.68, "PBE0-D3(BJ)": 1.81, "r²SCAN-D4": 1.93, "B2GP-PLYP-D3(BJ)": 1.75, "CCSD(T)": 1.64}, {"member": "e⁻ + W(O)Me → WO⁻ + CH3 (X = Me)", "ωB97M-V": 1.68, "PBE0-D3(BJ)": 1.87, "r²SCAN-D4": 1.83, "B2GP-PLYP-D3(BJ)": 1.79, "CCSD(T)": 1.6}, {"member": "e⁻ + WOF → WO⁻ + F (X = F)", "ωB97M-V": 4.79, "PBE0-D3(BJ)": 4.93, "r²SCAN-D4": 5.16, "B2GP-PLYP-D3(BJ)": 4.96, "CCSD(T)": 4.8}, {"member": "e⁻ + WOCl → WO⁻ + Cl (X = Cl)", "ωB97M-V": 3.44, "PBE0-D3(BJ)": 3.66, "r²SCAN-D4": 3.81, "B2GP-PLYP-D3(BJ)": 3.63, "CCSD(T)": 3.43}, {"member": "e⁻ + WOBr → WO⁻ + Br (X = Br)", "ωB97M-V": 2.72, "PBE0-D3(BJ)": 3.04, "r²SCAN-D4": 3.19, "B2GP-PLYP-D3(BJ)": 3.04, "CCSD(T)": 2.79}, {"member": "e⁻ + WOI → WO⁻ + I (X = I)", "note": "The spin–orbit shift, which is only rough for a transition metal's ions, is 0.40 eV for this value.", "ωB97M-V": 1.95, "PBE0-D3(BJ)": 2.31, "r²SCAN-D4": 2.41, "B2GP-PLYP-D3(BJ)": 2.34, "CCSD(T)": 2.02}, {"member": "e⁻ + WO(NH2) → WO⁻ + NH2 (X = NH2, amido)", "ωB97M-V": 2.86, "PBE0-D3(BJ)": 3.03, "r²SCAN-D4": 3.09, "B2GP-PLYP-D3(BJ)": 3.03, "CCSD(T)": 2.83}, {"member": "e⁻ + WO(NMe2) → WO⁻ + NMe2 (X = NMe2, dimethylamido)", "ωB97M-V": 2.44, "PBE0-D3(BJ)": 2.65, "r²SCAN-D4": 2.7, "B2GP-PLYP-D3(BJ)": 2.76, "CCSD(T)": 2.51}, {"member": "e⁻ + WO(OH) → WO⁻ + OH (X = OH, hydroxo)", "ωB97M-V": 3.78, "PBE0-D3(BJ)": 3.94, "r²SCAN-D4": 4.08, "B2GP-PLYP-D3(BJ)": 3.98, "CCSD(T)": 3.8}, {"member": "e⁻ + WO(OMe) → WO⁻ + OCH3 (X = OMe, methoxo)", "ωB97M-V": 3.29, "PBE0-D3(BJ)": 3.44, "r²SCAN-D4": 3.55, "B2GP-PLYP-D3(BJ)": 3.6, "CCSD(T)": 3.39}], "agreement": {"margin": 0.05, "all methods": {"on_each_member's_sign": {"agree": 10, "disagree": 0}, "on_each_pair's_order": {"agree": 42, "disagree": 2, "too_close_to_tell": 1}}, "PBE0-D3(BJ) against ωB97M-V": {"on_each_member's_sign": {"agree": 10, "disagree": 0}, "on_each_pair's_order": {"agree": 43, "disagree": 0, "too_close_to_tell": 2}, "mean_difference": 0.205, "mean_absolute_difference_as_percent_of_the_mean_size": 7.2, "mean_absolute_difference_in_changes_between_members_as_percent_of_their_mean_size": 7.3}, "r²SCAN-D4 against ωB97M-V": {"on_each_member's_sign": {"agree": 10, "disagree": 0}, "on_each_pair's_order": {"agree": 43, "disagree": 1, "too_close_to_tell": 1}, "mean_difference": 0.312, "mean_absolute_difference_as_percent_of_the_mean_size": 10.9, "mean_absolute_difference_in_changes_between_members_as_percent_of_their_mean_size": 10.3}, "B2GP-PLYP-D3(BJ) against ωB97M-V": {"on_each_member's_sign": {"agree": 10, "disagree": 0}, "on_each_pair's_order": {"agree": 42, "disagree": 0, "too_close_to_tell": 3}, "mean_difference": 0.225, "mean_absolute_difference_as_percent_of_the_mean_size": 7.9, "mean_absolute_difference_in_changes_between_members_as_percent_of_their_mean_size": 10.5}, "CCSD(T) against ωB97M-V": {"on_each_member's_sign": {"agree": 10, "disagree": 0}, "on_each_pair's_order": {"agree": 42, "disagree": 0, "too_close_to_tell": 3}, "mean_difference": 0.018, "mean_absolute_difference_as_percent_of_the_mean_size": 1.7, "mean_absolute_difference_in_changes_between_members_as_percent_of_their_mean_size": 5.9}}}]}